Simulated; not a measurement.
{"formula": "ZnO", "space_group": "P6_3mc", "property": "phonon spectrum", "method": {"name": "harmonic phonons by finite displacements in r²SCAN", "program": "The DFT code for the forces and phonopy 4.13 for the dynamical matrices, with our own scripts for the force constants, their interpolation and the sums", "known_error": "In our tests of r²SCAN on insulators without moments, the highest optical frequency at Γ, without any longitudinal shift, was typically 1.3% from the measured one (91 crystals) and the entropy at 298 K 1.2% (62), with nine in ten within about 6 and 4%, but one soft polar mode was 30% too low. Those tests had phonopy's usual interpolation, and not this one, which hasn't been tested against measurement. It's least sure for the softest sound waves, which it can make too stiff or too soft, and so for the displacements, above all in layers, chains or molecules."}, "notes": ["The force constants are from frozen waves at 8 distinct wavevectors, on a superlattice that is at least 11 Å across.", "The LO–TO splitting is from Born charges and ε∞ found by perturbation theory with r²SCAN.", "The optical frequencies at Γ are without the shift of the longitudinal modes.", "The sums over the modes are given whether or not the crystal survives to each temperature, and leave out anharmonicity and thermal expansion.", "An instability between the calculated wavevectors could be missed, as could a weak one to a uniform strain.", "The Debye temperature is that of a Debye spectrum with the same mean frequency, and can lie far from the usual one, which rests on the sound waves.", "The remaining notes are on the crystal's structure and ground state.", "A crystal with this formula and space group has been made, but this one began from another, predicted structure, and needn't have the same arrangement of atoms.", "The gap of an oxide of Zn, Cd, In or tetravalent Sn in r²SCAN is often half the real one."], "structure": {"cell": {"a": 3.226, "c": 10.473}, "sites": [["Zn", "2a", 0, 0, 0], ["Zn", "2b", "1/3", "2/3", 0.2502], ["O", "2a", 0, 0, 0.1887], ["O", "2b", "1/3", "2/3", 0.4385]], "relaxed_in": "r²SCAN", "starting_structure": "a calculated one from the Open Quantum Materials Database"}, "values": {"has_imaginary_modes": false, "highest_frequency_cm-1": 563, "optical_frequencies_at_gamma_cm-1": [66, 66, 69, 69, 89, 89, 186, 187, 262, 384, 394, 394, 411, 411, 414, 414, 429, 429, 549, 554, 559], "highest_longitudinal_frequency_at_gamma_cm-1": 563, "frequencies_at_zone_boundary_cm-1": {"A": [38, 38, 38, 38, 84, 84, 84, 84, 102, 102, 242, 242, 399, 399, 399, 399, 425, 425, 425, 425, 551, 551, 561, 561], "M": [86, 98, 109, 113, 115, 130, 147, 156, 244, 244, 266, 267, 431, 431, 452, 454, 456, 475, 480, 486, 539, 540, 549, 550], "L": [96, 96, 113, 113, 126, 126, 142, 142, 252, 252, 260, 260, 438, 438, 445, 445, 469, 469, 480, 480, 542, 542, 549, 549]}, "dispersion_cm-1": {"(ζ, 0, 0)": {"ζ = 0": [0, 0, 0, 66, 66, 69, 69, 89, 89, 186, 187, 262, 384, 394, 411, 411, 414, 414, 429, 429, 549, 554, 559, 563], "ζ = 1/8*": [39, 40, 78, 78, 85, 98, 100, 102, 119, 186, 187, 255, 390, 403, 419, 423, 426, 430, 439, 451, 544, 551, 555, 563], "ζ = 1/4*": [67, 72, 96, 98, 115, 115, 124, 162, 166, 212, 215, 244, 406, 421, 436, 440, 445, 452, 457, 491, 530, 549, 552, 560], "ζ = 3/8*": [82, 93, 109, 110, 112, 127, 132, 170, 219, 241, 251, 254, 425, 430, 449, 452, 452, 465, 471, 505, 525, 547, 551, 554], "ζ = 1/2": [86, 98, 109, 113, 115, 130, 147, 156, 244, 244, 266, 267, 431, 431, 452, 454, 456, 475, 480, 486, 539, 540, 549, 550]}, "(ζ, ζ, 0)": {"ζ = 0": [0, 0, 0, 66, 66, 69, 69, 89, 89, 186, 187, 262, 384, 394, 411, 411, 414, 414, 429, 429, 549, 554, 559, 563], "ζ = 1/6": [79, 93, 110, 112, 118, 121, 132, 164, 181, 220, 223, 242, 411, 431, 443, 446, 450, 453, 468, 499, 526, 548, 551, 558], "ζ = 1/4*": [102, 108, 118, 130, 140, 149, 160, 163, 224, 245, 246, 251, 437, 443, 456, 462, 472, 477, 495, 502, 521, 542, 543, 544], "ζ = 1/3": [97, 120, 120, 144, 152, 152, 176, 176, 232, 245, 245, 254, 441, 456, 456, 466, 490, 490, 518, 518, 519, 527, 527, 531], "ζ = 1/2": [86, 98, 109, 113, 115, 130, 147, 156, 244, 244, 266, 267, 431, 431, 452, 454, 456, 475, 480, 486, 539, 540, 549, 550]}, "(0, 0, ζ)": {"ζ = 0": [0, 0, 0, 66, 66, 69, 69, 89, 89, 186, 187, 262, 394, 394, 411, 411, 414, 414, 429, 429, 548, 554, 559, 559], "ζ = 1/8*": [10, 10, 26, 61, 61, 73, 73, 89, 89, 168, 204, 260, 394, 394, 408, 408, 416, 416, 429, 429, 549, 554, 559, 560], "ζ = 1/4*": [20, 20, 52, 54, 54, 77, 77, 88, 88, 147, 219, 257, 395, 395, 405, 405, 419, 419, 428, 428, 549, 553, 560, 560], "ζ = 3/8*": [29, 29, 47, 47, 77, 81, 81, 86, 86, 125, 232, 251, 397, 397, 402, 402, 422, 422, 427, 427, 550, 552, 560, 561], "ζ = 1/2": [38, 38, 38, 38, 84, 84, 84, 84, 102, 102, 242, 242, 399, 399, 399, 399, 425, 425, 425, 425, 551, 551, 561, 561]}}, "density_of_states": {"bin_width_cm-1": 40, "percent_of_modes": [0, 3, 15, 14, 4, 5, 9, 0, 0, 0, 10, 17, 6, 16, 1]}, "mean_frequency_cm-1": 318, "mean_frequency_by_element_cm-1": {"Zn": 185, "O": 452}, "debye_temperature_of_the_mean_frequency_K": 611, "widest_gap_cm-1": 117, "branch_groups": [{"branches": 12, "range_cm-1": [0, 267], "kinetic_energy_percent": {"Zn": 91}}, {"branches": 12, "range_cm-1": [384, 563], "kinetic_energy_percent": {"O": 91}}], "zero_point_energy_meV_per_atom": 59.2, "vibrational_free_energy_meV_per_atom": {"50 K": 59, "100 K": 57, "200 K": 46, "298 K": 27, "600 K": -68, "1000 K": -251}, "vibrational_entropy_J_per_K_mol_atoms": {"50 K": 1.8, "100 K": 6.2, "200 K": 14.8, "298 K": 22.1, "600 K": 37.4, "1000 K": 49.7}, "isochoric_heat_capacity_J_per_K_mol_atoms": {"50 K": 4.0, "100 K": 9.1, "200 K": 16.1, "298 K": 19.9, "600 K": 23.5, "1000 K": 24.4}, "isochoric_specific_heat_at_298_K_J_per_g_K": 0.489, "mean_on_site_force_constant_N_per_m": {"Zn": 176, "O": 205}, "rms_displacement_along_one_axis_at_298_K_Å": {"Zn": 0.087, "O": 0.084}, "rms_displacement_along_one_axis_at_0_K_Å": {"Zn": 0.043, "O": 0.054}, "rms_displacement_by_axis_at_298_K_Å": {"Zn": {"c": 0.088, "perpendicular to c": 0.087}, "O": {"c": 0.085, "perpendicular to c": 0.084}}}, "measured": ["Measured on ZnO (wurtzite, P63mc): Debye temperature 400 K (300 K).", "Measured on ZnO (wurtzite, P63mc): Debye temperature 416 K (calorimetric, low-temperature limit).", "Measured on ZnO (wurtzite, P63mc): heat capacity 40.2 J/(mol K), or 20.1 J/(K·mol of atoms) (298 K).", "Measured on ZnO (wurtzite, P63mc): heat capacity 40.2 J/(mol K) (298 K).", "Measured on ZnO (zincite, P63mc): heat capacity 40.25 J/(mol K) (298 K).", "Measured on ZnO (zincite, P63mc): standard entropy 43.9 J/(mol K) (298 K).", "Measured on ZnO (zincite, P63mc): standard entropy 43.64 J/(mol K), or 21.82 J/(K·mol of atoms) (298 K).", "Measured on ZnO (wurtzite, P63mc): zone-centre LO phonon 583 cm⁻¹ (E1, bulk sample, Raman spectroscopy).", "Measured on ZnO (wurtzite, P63mc): zone-centre LO phonon 72 meV.", "Measured on ZnO (wurtzite, P63mc): zone-centre LO phonon 591 cm⁻¹ (E1, bulk, Raman spectroscopy)."], "ground_state": {"method": "r²SCAN", "program": "dft", "energy_above_hull_meV_per_atom": 0, "magnetic_order": "none"}, "notes_on_the_results": {"notes": ["For the interpolation, each force constant, apart from the dipoles' part, which is summed by Ewald's method, is shared among its pair's periodic images, with weights that fall as the seventh power of their distance, and the shares are then adjusted to meet Born and Huang's conditions of rotational invariance and zero stress. That leaves the modes at the superlattice's own wavevectors as they were calculated.", "The zone's boundary is listed only where a wave doubles the cell. The softest mode there has 81% of its kinetic energy on Zn and 19% on O, and moves the atoms mostly perpendicular to c.", "The dispersion's lines are in the reciprocal axes of the conventional cell, and run from Γ up to the wave that doubles the primitive cell. A point with * is interpolated, which is least sure for the lowest branches, and can make a real mode imaginary, or an imaginary one real. At ζ = 0 the longitudinal modes have their shift for that direction."]}, "run_times": {"this_property": ["r²SCAN single point, 9 runs (8 atoms, 432 k-points): 8 to 25 s each on 4 vCPUs (AMD EPYC), summing to 2.9 min.", "r²SCAN single point, 38 runs: from 10 s (16 atoms, 216 k-points) to 58 s (48 atoms, 72 k-points) on 16 vCPUs (AMD EPYC), summing to 18 min.", "r²SCAN DFPT permittivity and Born charges with their ground state (8 atoms, 300 k-points, 1,125-point k-mesh for the density and further k-points of its own for the field's response): 38 s on 16 vCPUs (AMD EPYC).", "phonopy, phonon spectrum and thermal properties from given force constants (8 atoms): 2 s on 4 vCPUs (AMD EPYC).", "phonopy, phonon spectrum and thermal properties from given force constants (8 atoms): 9 s on 1 vCPU (Intel Xeon).", "phonopy, phonon density of states from given force constants (8 atoms): 3 s on 1 vCPU (Intel Xeon).", "phonopy, phonon dispersion from given force constants (8 atoms): 1 s on 1 vCPU (Intel Xeon).", "Together these used 5.1 vCPU-hours."]}}